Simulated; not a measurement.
{"formula": "Ni2W(CN)8", "space_group": "I4/mcm", "property": "lattice thermal conductivity", "of": {"temperature_K": 300}, "method": {"name": "the phonons' Boltzmann equation with three-phonon, four-phonon and isotope scattering, and wave-like tunnelling between branches, on forces from r²SCAN", "program": "The DFT code, and phono3py 4.13, with our own scripts for the force constants, the four-phonon rates and the isotopes' scattering", "known_error": "In our test of r²SCAN near 300 K on 44 crystals that are bonded in three dimensions, it lay typically 13% above single crystals' measured values and 50% above polycrystals', and one in ten was off by a factor of 2. Our first tests had four-phonon rates from the quartic constants alone. With this record's method, on r²SCAN's or r²SCAN+rVV10's forces from the DFT code, 68 crystals' conductivities near 300 K lay a median of 12% above their measured values, and missed them by a factor of 1.3 on average. Most of those have no molecular ion."}, "notes": ["The conductivity is a mean over directions, for the perfect lattice as it is at 0 K, whether or not that survives to this temperature.", "The force constants were fitted to the forces in 38 randomly displaced supercells, with Born charges found by perturbation theory with r²SCAN.", "The strongest bonds set the cubic forces' share, which says little of a loosely held atom.", "The carriers' medians are weighted by the heat that each mode carries, and that of the free path needn't be the product of the other two. These medians follow whichever modes still carry the heat, so more scattering can raise them.", "Branches are counted from the lowest at each wavevector.", "The phonons' mesh has 150 wavevectors, and a listed mode's share of the heat is that of all its equivalent wavevectors together. The modes nearest Γ also stand for the longer waves that the mesh misses, so their shares, and those of the lowest frequencies, depend on the mesh.", "Tunnelling between branches is in the conductivity, and is left out of the shares of the heat and of the medians.", "The grains' walls are taken to scatter every phonon. The values by axis within one grain have the bulk crystal's tunnelling.", "Wavevectors q are in the reciprocal axes of the conventional cell.", "The values leave out spin–orbit coupling.", "The remaining notes are on the crystal's structure and ground state.", "The gap in r²SCAN is typically 20 to 30% too narrow, by our tests."], "caution": "Some of these results are doubtful; see the notes after them.", "structure": {"cell": {"a": 10.865, "c": 12.64}, "sites": [["Ni", "8h", 0.1852, 0.6852, 0], ["W", "4a", 0, 0, 0.25], ["C", "32m", 0.0658, 0.1492, 0.3452], ["N", "32m", 0.1061, 0.2252, 0.3992]], "relaxed_in": "r²SCAN", "starting_structure": "a measured one from the Crystallography Open Database"}, "values": {"conductivity_W_per_m_K": 4.5, "conductivity_by_axis_W_per_m_K": {"a": 3.9, "b": 3.9, "c": 5.7}, "isotopically_pure_conductivity_W_per_m_K": 4.5, "conductivity_in_100_nm_grains_W_per_m_K": 3.1, "conductivity_by_axis_within_one_100_nm_grain_W_per_m_K": {"a": 2.7, "b": 2.7, "c": 3.8}, "frequency_below_which_heat_is_carried_in_100_nm_grains_cm-1": {"50%": 74, "90%": 308}, "percent_of_heat_by_the_lowest_three_branches_in_100_nm_grains": 42, "lattice_thermal_diffusivity_mm2_per_s": 3.2, "isochoric_heat_capacity_MJ_per_m3_K": 1.42, "heat_carriers": {"median_free_path_nm": 39, "median_speed_km_per_s": 2.9, "median_lifetime_ps": 14, "percent_of_heat_capacity_that_carries_half_the_heat": 1.0}, "frequency_below_which_heat_is_carried_cm-1": {"50%": 48, "90%": 268}, "percent_of_heat_by_frequency_cm-1": {"0 to 50": 52, "50 to 100": 19, "100 to 150": 11, "150 to 200": 3, "200 to 250": 4, "250 to 300": 4, "300 to 350": 3, "over 350": 5}, "percent_of_heat_by_branch": {"1": 36, "2": 14, "3": 8, "4": 3, "5": 4, "6": 2, "7 to 114": 32}, "modes_that_carry_the_most_heat": [{"branch": 1, "at": "q = (1/5, 0, 1/3)", "equivalent_wavevectors": 8, "frequency_cm-1": 28, "speed_km_per_s": 4.5, "lifetime_ps": 44, "percent_of_heat": 11.5}, {"branch": 1, "at": "q = (2/5, 1/5, 0)", "equivalent_wavevectors": 8, "frequency_cm-1": 29, "speed_km_per_s": 4.8, "lifetime_ps": 23, "percent_of_heat": 4.6}, {"branch": 2, "at": "q = (1/5, 0, 0)", "equivalent_wavevectors": 4, "frequency_cm-1": 25, "speed_km_per_s": 3.9, "lifetime_ps": 49, "percent_of_heat": 4.0}, {"branch": 1, "at": "q = (1/5, 0, 0)", "equivalent_wavevectors": 4, "frequency_cm-1": 24, "speed_km_per_s": 3.7, "lifetime_ps": 45, "percent_of_heat": 3.3}, {"branch": 3, "at": "q = (1/5, 0, 0)", "equivalent_wavevectors": 4, "frequency_cm-1": 28, "speed_km_per_s": 4.5, "lifetime_ps": 27, "percent_of_heat": 3.0}, {"branch": 1, "at": "q = (2/5, 1/5, 1/3)", "equivalent_wavevectors": 16, "frequency_cm-1": 38, "speed_km_per_s": 2.9, "lifetime_ps": 20, "percent_of_heat": 2.9}, {"branch": 2, "at": "q = (1/5, 1/5, 1/3)", "equivalent_wavevectors": 8, "frequency_cm-1": 43, "speed_km_per_s": 4.2, "lifetime_ps": 16, "percent_of_heat": 2.9}, {"branch": 1, "at": "q = (1/5, 1/5, 1/3)", "equivalent_wavevectors": 8, "frequency_cm-1": 35, "speed_km_per_s": 2.5, "lifetime_ps": 34, "percent_of_heat": 2.3}], "heat_capacity_weighted_anharmonic_linewidth_percent_of_frequency": 0.92, "cubic_forces_at_classical_thermal_displacements_percent_of_harmonic": 13, "four_phonon_percent_of_heat_carrying_phonons_scattering": 5, "tunnelling_percent_of_conductivity": 8}, "ground_state": {"method": "r²SCAN", "program": "dft", "energy_above_hull_meV_per_atom": 420, "magnetic_order": "none"}, "notes_on_the_results": {"notes": ["The isotopes' scattering is by Tamura's formula, with each atom's density of modes from our own sum over 8,771 wavevectors, in place of phono3py's widths.", "The four-phonon rates are our own sum of the golden rule. Beside the quartic constants, their amplitude has the cubic ones in second order, which cancel much of the quartic term where stiff bonds swing.", "Resonances, which the three-phonon rates already count, are subtracted from the four-phonon ones, and a rate that then falls below zero is set to zero.", "The conductivity along c may not be converged, since the mesh of phonons has no more wavevectors along c than the coarser one that checks it.", "The conductivity would be 5% higher without four-phonon scattering, and 1% lower in the relaxation-time approximation.", "Our own correction for the longest sound waves, which phono3py's mesh samples poorly, gives 12% of the conductivity.", "Tunnelling isn't calculated again for the mean values without four-phonon scattering, with one isotope of each element and in grains, but is held at 0.35 W/(m K).", "By the fitted force constants, the lowest optical mode at Γ is 61 cm⁻¹, with 31% of its kinetic energy on W, 29% on N, 22% on Ni and 18% on C; and the lowest mode of the waves that double the cell, at q = (1/2, 1/2, 0), is 19 cm⁻¹, moving the atoms mostly perpendicular to c, with 44% of its kinetic energy on W, 21% on C, 20% on N and 15% on Ni. Under 40 cm⁻¹ the fit can be off by tens of cm⁻¹, and can hide a weak instability.", "In its harmonic spectrum, by frozen waves, a mode at Γ or on the zone's boundary is too soft, beside the calculation's noise, to be sure of its frequency or that it's real."]}, "run_times": {"this_property": ["Drawing of randomly displaced supercells: 2 s on 4 vCPUs (AMD EPYC).", "r²SCAN single point, 42 runs: from 18 s (114 atoms, 4 k-points) to 2.6 min (190 atoms, 12 k-points) on 16 vCPUs (AMD EPYC), summing to 25 min.", "r²SCAN DFPT permittivity and Born charges with their ground state (38 atoms, 32 k-points, further k-points of its own for the field's response): 54 s on 16 vCPUs (AMD EPYC).", "phono3py and our own script, phonon Boltzmann transport with three-phonon scattering and randomly sampled four-phonon processes, after a fit of force constants to given forces (38 atoms, 150 three-phonon q-points): 15 min on 16 vCPUs (AMD EPYC).", "Together these used 11 vCPU-hours."]}}